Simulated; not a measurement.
{"formula": "HfNbMo4", "space_group": "Cmmm", "property": "relaxed structure and formation energy", "method": {"name": "r²SCAN", "program": "dft", "known_error": "On alloys and other crystals with few anions or none in our tests, it missed measured formation enthalpies by 0.05 eV per atom and volumes by 1.5% on average. Its competing phases and elements may have used any of our builds. Put on one zero, their energies agreed within 0.13 meV per atom in nine of ten, but about one magnetic run in fifty ended in another state."}, "notes": ["A learned potential took the relaxation's first steps, and DFT finished it. No distortion of lower symmetry was looked for, except any that an order of spins or orbitals brings, so the crystal may be unstable against one.", "The values with spin–orbit coupling rest on a further run, with no atom moved. All the others leave it out.", "The hull is built from a list of measured and predicted phases of these elements, in the same method. Most of those were relaxed by a learned potential and then loosely by DFT, which in a few left the potential's cell as it was.", "In our tests the cohesive energies of 22 transition metals missed by 0.4 eV per atom on average, and a compound carries its elements' errors in proportion.", "The states at the Fermi level are averaged over about 0.1 eV.", "A label such as Mo1 counts that element's sites, in the structure's order.", "The formation energy is relative to hcp Hf, bcc Nb and bcc Mo.", "Our list of phases has no other structure of this formula, so none was compared."], "values": {"formation_energy_eV_per_atom": -0.11, "energy_above_hull_meV_per_atom": 30, "cohesive_energy_eV_per_atom": 6.0, "band_gap_eV": 0.0, "states_at_fermi_level_per_eV_per_atom": 0.48, "unenhanced_sommerfeld_coefficient_mJ_per_K2_per_mol_of_atoms": 1.12, "density_g_per_cm3": 10.81, "volume_Å3_per_atom": 16.78, "magnetic_order": "none", "formation_energy_with_spin_orbit_eV_per_atom": -0.113, "band_gap_with_spin_orbit_eV": 0.0, "states_at_fermi_level_with_spin_orbit_per_eV_per_atom": 0.48, "dimensions_of_bonding": 3, "is_polar": false, "nearest_neighbours_Å": {"Mo–Mo": 2.69, "Hf–Mo": 2.84, "Nb–Mo": 2.84}, "neighbours": {"Hf": "10 Mo (4 at 2.84, 4 at 2.85 and 2 at 3.19 Å) and 4 Nb at 3.20 Å", "Nb": "10 Mo (4 at 2.84, 4 at 2.85 and 2 at 3.20 Å) and 4 Hf at 3.20 Å", "Mo1": "8 Mo (2 at 2.69, 2 at 2.70 and 4 at 3.20 Å), 3 Hf (2 at 2.85 and 1 at 3.19 Å) and 2 Nb at 2.85 Å", "Mo2": "8 Mo (2 at 2.70, 2 at 2.71 and 4 at 3.20 Å), 3 Nb (2 at 2.84 and 1 at 3.20 Å) and 2 Hf at 2.84 Å"}, "lowest_mixture_of_other_formulas": [{"formula": "HfMo2", "space_group": "Fd-3m", "share_of_atoms": 0.5, "formation_energy_eV_per_atom": -0.166, "structure_is_from": "the Materials Project"}, {"formula": "NbMo2", "space_group": "I4/mmm", "share_of_atoms": 0.5, "formation_energy_eV_per_atom": -0.114, "structure_is_from": "OQMD"}], "energy_above_that_mixture_meV_per_atom": 30}, "structure": {"cell": {"a": 4.522, "b": 9.83, "c": 4.529}, "sites": [["Hf", "2a", 0, 0, 0], ["Nb", "2c", 0.5, 0, 0.5], ["Mo", "4i", 0, 0.3242, 0], ["Mo", "4j", 0, 0.1744, 0.5]], "relaxed_in": "r²SCAN", "before_relaxation": {"source": "a calculated one from the Alexandria database", "space_group": "Cmmm", "cell": {"a": 4.544, "b": 9.867, "c": 4.543}, "sites": [["Hf", "2a", 0, 0, 0], ["Nb", "2c", 0.5, 0, 0.5], ["Mo", "4i", 0, 0.3248, 0], ["Mo", "4j", 0, 0.174, 0.5]]}}, "notes_on_the_results": {"notes": ["No lower state came from starting with parallel spins."]}, "run_times": {"relaxation_and_ground_state": ["The learned potential PET-MAD, first guess at the structure, which DFT may not use (6 atoms): 15 s on 4 vCPUs (AMD EPYC).", "r²SCAN single point, 5 runs (6 atoms): from 9 s (320 k-points, light settings) to 16 s (900 k-points) on 4 vCPUs (AMD EPYC), summing to 62 s.", "r²SCAN relaxation (6 atoms, 420 k-points, 7 steps): 20 s on 4 vCPUs (AMD EPYC).", "r²SCAN relaxation (6 atoms, 900 k-points, 6 steps): 15 s on 16 vCPUs (AMD EPYC).", "r²SCAN single point with band energies (6 atoms, 480 k-points, bands at 382 k-points): 10 s on 16 vCPUs (AMD EPYC).", "r²SCAN single point with density of states (6 atoms, 300 k-points, 2,400-point k-mesh for the density of states): 6 s on 16 vCPUs (AMD EPYC).", "r²SCAN+SOC single point with density of states (6 atoms, 300 k-points, 2,400-point k-mesh for the density of states): 28 s on 16 vCPUs (AMD EPYC).", "Together these used 22 vCPU-minutes."]}}